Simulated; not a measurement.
{"material": "amorphous Zr₀.₈Nb₀.₂O₂.₁ on 4H-SiC", "family": "amorphous insulators on GaN and silicon carbide", "design": {"channel": "4H-SiC", "host": "Zr", "guest": "Nb", "share": 0.2, "nitrogen": 0}, "what": "one periodic stack of amorphous Zr₀.₈Nb₀.₂O₂.₁ and 4H-SiC(0001), with two interfaces", "formula": "Nb6Zr24C120H24O75Si120", "method": "Quenched from the melt with the learned potential PET-MAD, and partly relaxed in r²SCAN with the channel's inner planes held. The barriers use this stack's line-up, HSE06 edges for the channel, and dielectric-dependent PBE0 edges for the vibrating glass. The channel is two mirrored halves, whose backs are capped with hydrogen and face each other across a gap.", "check_against_measurements": {"summary": "Barriers for holes were compared with 18 photoemission values from three groups, mostly of simple oxides on GaN. A change of insulator within one group's values was 0.63 eV off, against 1.03 eV for predicting no change, but among the metal oxides alone it was hardly better than predicting no change. Barriers for electrons failed the same check (1.6 eV off, no better than no change), and oxynitrides, the interface's own dipole and the other properties are unchecked.", "properties": {"barrier for holes": {"bar": "missed, with an error in a change of 0.63 eV, where 0.5 was allowed and predicting no change gives 1.03", "least_change_taken_as_resolved": "0.65 eV"}}, "failed": {"barrier for electrons": "an error in a change of 1.63 eV, against a bar of 0.50 and 1.60 for predicting no change"}}, "known_limit": "Against 12 measured cases on GaN and SiC, ten of this method's conduction edges were within about 0.8 eV, as often high as low. MgO's was about 3 eV too low, and that of an oxide of Al and Ti 1.5 eV too high. So a change in the barrier for electrons between insulators was no better than predicting none.", "caveats": ["By our own rule, a cell is partly crystallised if its cations' strongest Bragg peak is over half a perfect crystal's. Glassy ones have 0.15 to 0.4 of it, and some lie between.", "The hybrid's gaps of these glasses can miss those of real films by about 2 eV either way. Silica's is 9.9 eV against a measured 8.9 (Afanas'ev and Stesmans, 2000), and MgO's barriers on GaN are 2.3 eV for holes and 0.1 for electrons, against a measured 1.2 and 2.8 (Supardan and colleagues, 2019)."], "quench_ps": 13.8, "partly_crystallised": false, "strongest_bragg_peak_of_the_cations": 0.271, "barriers_ev": {"electrons": -0.004, "holes": 2.141}, "r2scan_gap_at_one_k_point_ev": 2.084, "largest_force_left_ev_angstrom": 0.082, "structure_from_learned_potential": {"lattice_angstrom": [[9.228, 5.328, 0.0], [-9.228, 5.328, 0.0], [0.0, 0.0, 44.359]], "sites_fractional": [["Si", 0.0026, 0.5077, 0.6178], ["Si", 0.1679, 0.8391, 0.6181], ["Si", 0.9971, 0.0005, 0.6178], ["Si", 0.1672, 0.3374, 0.6173], ["Si", 0.333, 0.6695, 0.619], ["Si", 0.3323, 0.1711, 0.6188], ["Si", 0.5016, 0.5028, 0.616], ["Si", 0.668, 0.8323, 0.6172], ["Si", 0.4997, 0.0067, 0.6187], ["Si", 0.6721, 0.339, 0.6191], ["Si", 0.8343, 0.6695, 0.6191], ["Si", 0.8306, 0.167, 0.6177], ["C", 0.1693, 0.6726, 0.6037], ["C", 0.3334, 0.005, 0.6041], ["C", 0.1655, 0.1682, 0.6042], ["C", 0.3338, 0.504, 0.6034], ["C", 0.5009, 0.8375, 0.6053], ["C", 0.501, 0.3337, 0.6044], ["C", 0.6696, 0.6685, 0.6028], ["C", 0.8328, 0.0013, 0.6032], ["C", 0.6661, 0.1701, 0.6039], ["C", 0.8351, 0.505, 0.6038], ["C", 0.9997, 0.8351, 0.604], ["C", 0.9991, 0.3368, 0.6044], ["Si", 0.1671, 0.6678, 0.5612], ["Si", 0.3333, 0.001, 0.5613], ["Si", 0.1665, 0.1666, 0.5613], ["Si", 0.3332, 0.501, 0.561], ["Si", 0.5, 0.8342, 0.5617], ["Si", 0.5001, 0.3327, 0.5614], ["Si", 0.6678, 0.6671, 0.5608], ["Si", 0.8333, 0.0001, 0.5609], ["Si", 0.6663, 0.1672, 0.5613], ["Si", 0.8334, 0.5011, 0.5613], ["Si", 0.9996, 0.8331, 0.5613], ["Si", 0.9996, 0.3339, 0.5614], ["C", 0.1667, 0.5, 0.547], ["C", 0.3333, 0.8333, 0.547], ["C", 0.1667, 1.0, 0.547], ["C", 0.3333, 0.3333, 0.547], ["C", 0.5, 0.6667, 0.547], ["C", 0.5, 0.1667, 0.547], ["C", 0.6667, 0.5, 0.547], ["C", 0.8333, 0.8333, 0.547], ["C", 0.6667, 1.0, 0.547], ["C", 0.8333, 0.3333, 0.547], ["C", 0.0, 0.6667, 0.547], ["C", 0.0, 0.1667, 0.547], ["Si", 0.1667, 0.5, 0.5043], ["Si", 0.3333, 0.8333, 0.5043], ["Si", 0.1667, 1.0, 0.5043], ["Si", 0.3333, 0.3333, 0.5043], ["Si", 0.5, 0.6667, 0.5043], ["Si", 0.5, 0.1667, 0.5043], ["Si", 0.6667, 0.5, 0.5043], ["Si", 0.8333, 0.8333, 0.5043], ["Si", 0.6667, 1.0, 0.5043], ["Si", 0.8333, 0.3333, 0.5043], ["Si", 0.0, 0.6667, 0.5043], ["Si", 0.0, 0.1667, 0.5043], ["C", 0.1667, 0.6667, 0.49], ["C", 0.3333, 0.0, 0.49], ["C", 0.1667, 0.1667, 0.49], ["C", 0.3333, 0.5, 0.49], ["C", 0.5, 0.8333, 0.49], ["C", 0.5, 0.3333, 0.49], ["C", 0.6667, 0.6667, 0.49], ["C", 0.8333, 0.0, 0.49], ["C", 0.6667, 0.1667, 0.49], ["C", 0.8333, 0.5, 0.49], ["C", 0.0, 0.8333, 0.49], ["C", 0.0, 0.3333, 0.49], ["Si", 0.1667, 0.6667, 0.4475], ["Si", 0.3333, 0.0, 0.4475], ["Si", 0.1667, 0.1667, 0.4475], ["Si", 0.3333, 0.5, 0.4475], ["Si", 0.5, 0.8333, 0.4475], ["Si", 0.5, 0.3333, 0.4475], ["Si", 0.6667, 0.6667, 0.4475], ["Si", 0.8333, 0.0, 0.4475], ["Si", 0.6667, 0.1667, 0.4475], ["Si", 0.8333, 0.5, 0.4475], ["Si", 0.0, 0.8333, 0.4475], ["Si", 0.0, 0.3333, 0.4475], ["C", 1.0, 0.5, 0.4334], ["C", 0.1667, 0.8333, 0.4334], ["C", 0.0, 0.0, 0.4334], ["C", 0.1667, 0.3333, 0.4334], ["C", 0.3333, 0.6667, 0.4334], ["C", 0.3333, 0.1667, 0.4334], ["C", 0.5, 0.5, 0.4334], ["C", 0.6667, 0.8333, 0.4334], ["C", 0.5, 1.0, 0.4334], ["C", 0.6667, 0.3333, 0.4334], ["C", 0.8333, 0.6667, 0.4334], ["C", 0.8333, 0.1667, 0.4334], ["Si", 1.0, 0.5, 0.3907], ["Si", 0.1667, 0.8333, 0.3907], ["Si", 0.0, 0.0, 0.3907], ["Si", 0.1667, 0.3333, 0.3907], ["Si", 0.3333, 0.6667, 0.3907], ["Si", 0.3333, 0.1667, 0.3907], ["Si", 0.5, 0.5, 0.3907], ["Si", 0.6667, 0.8333, 0.3907], ["Si", 0.5, 1.0, 0.3907], ["Si", 0.6667, 0.3333, 0.3907], ["Si", 0.8333, 0.6667, 0.3907], ["Si", 0.8333, 0.1667, 0.3907], ["C", 0.1667, 0.6667, 0.3765], ["C", 0.3333, 0.0, 0.3765], ["C", 0.1667, 0.1667, 0.3765], ["C", 0.3333, 0.5, 0.3765], ["C", 0.5, 0.8333, 0.3765], ["C", 0.5, 0.3333, 0.3765], ["C", 0.6667, 0.6667, 0.3765], ["C", 0.8333, 0.0, 0.3765], ["C", 0.6667, 0.1667, 0.3765], ["C", 0.8333, 0.5, 0.3765], ["C", 0.0, 0.8333, 0.3765], ["C", 0.0, 0.3333, 0.3765], ["H", 0.1667, 0.6667, 0.3524], ["H", 0.3333, 0.0, 0.3524], ["H", 0.1667, 0.1667, 0.3524], ["H", 0.3333, 0.5, 0.3524], ["H", 0.5, 0.8333, 0.3524], ["H", 0.5, 0.3333, 0.3524], ["H", 0.6667, 0.6667, 0.3524], ["H", 0.8333, 0.0, 0.3524], ["H", 0.6667, 0.1667, 0.3524], ["H", 0.8333, 0.5, 0.3524], ["H", 0.0, 0.8333, 0.3524], ["H", 0.0, 0.3333, 0.3524], ["Si", 0.0029, 0.504, 0.0004], ["Si", 0.1676, 0.8364, 0.0016], ["Si", 0.0005, 0.0024, 0.9986], ["Si", 0.164, 0.3362, 0.9991], ["Si", 0.3344, 0.6685, 0.0003], ["Si", 0.334, 0.1685, 0.9998], ["Si", 0.4974, 0.4983, 0.0017], ["Si", 0.6668, 0.8337, 0.9996], ["Si", 0.4976, 0.0019, 0.9984], ["Si", 0.6681, 0.3381, 0.9994], ["Si", 0.8369, 0.6709, 0.9974], ["Si", 0.8334, 0.1715, 0.9995], ["C", 0.1685, 0.6693, 0.0145], ["C", 0.3333, 0.0019, 0.0146], ["C", 0.1665, 0.1702, 0.013], ["C", 0.3305, 0.5007, 0.0145], ["C", 0.5007, 0.8359, 0.0135], ["C", 0.5005, 0.3337, 0.0146], ["C", 0.6684, 0.6676, 0.0137], ["C", 0.8331, 0.003, 0.0127], ["C", 0.6659, 0.1686, 0.013], ["C", 0.836, 0.5043, 0.0133], ["C", 0.0004, 0.8361, 0.0139], ["C", 0.9992, 0.3359, 0.0144], ["Si", 0.167, 0.6669, 0.057], ["Si", 0.3335, 0.0004, 0.0568], ["Si", 0.1666, 0.1673, 0.0561], ["Si", 0.3324, 0.4999, 0.0569], ["Si", 0.5002, 0.8339, 0.0564], ["Si", 0.5002, 0.3331, 0.0568], ["Si", 0.6676, 0.667, 0.0563], ["Si", 0.8333, 0.0006, 0.0561], ["Si", 0.6664, 0.1668, 0.0561], ["Si", 0.8338, 0.5011, 0.0562], ["Si", 0.9997, 0.8338, 0.0564], ["Si", 0.9997, 0.3337, 0.0568], ["C", 0.1667, 0.5, 0.0708], ["C", 0.3333, 0.8333, 0.0708], ["C", 0.1667, 1.0, 0.0708], ["C", 0.3333, 0.3333, 0.0708], ["C", 0.5, 0.6667, 0.0708], ["C", 0.5, 0.1667, 0.0708], ["C", 0.6667, 0.5, 0.0708], ["C", 0.8333, 0.8333, 0.0708], ["C", 0.6667, 1.0, 0.0708], ["C", 0.8333, 0.3333, 0.0708], ["C", 0.0, 0.6667, 0.0708], ["C", 0.0, 0.1667, 0.0708], ["Si", 0.1667, 0.5, 0.1135], ["Si", 0.3333, 0.8333, 0.1135], ["Si", 0.1667, 1.0, 0.1135], ["Si", 0.3333, 0.3333, 0.1135], ["Si", 0.5, 0.6667, 0.1135], ["Si", 0.5, 0.1667, 0.1135], ["Si", 0.6667, 0.5, 0.1135], ["Si", 0.8333, 0.8333, 0.1135], ["Si", 0.6667, 1.0, 0.1135], ["Si", 0.8333, 0.3333, 0.1135], ["Si", 0.0, 0.6667, 0.1135], ["Si", 0.0, 0.1667, 0.1135], ["C", 0.1667, 0.6667, 0.1277], ["C", 0.3333, 0.0, 0.1277], ["C", 0.1667, 0.1667, 0.1277], ["C", 0.3333, 0.5, 0.1277], ["C", 0.5, 0.8333, 0.1277], ["C", 0.5, 0.3333, 0.1277], ["C", 0.6667, 0.6667, 0.1277], ["C", 0.8333, 0.0, 0.1277], ["C", 0.6667, 0.1667, 0.1277], ["C", 0.8333, 0.5, 0.1277], ["C", 0.0, 0.8333, 0.1277], ["C", 0.0, 0.3333, 0.1277], ["Si", 0.1667, 0.6667, 0.1703], ["Si", 0.3333, 0.0, 0.1703], ["Si", 0.1667, 0.1667, 0.1703], ["Si", 0.3333, 0.5, 0.1703], ["Si", 0.5, 0.8333, 0.1703], ["Si", 0.5, 0.3333, 0.1703], ["Si", 0.6667, 0.6667, 0.1703], ["Si", 0.8333, 0.0, 0.1703], ["Si", 0.6667, 0.1667, 0.1703], ["Si", 0.8333, 0.5, 0.1703], ["Si", 0.0, 0.8333, 0.1703], ["Si", 0.0, 0.3333, 0.1703], ["C", 1.0, 0.5, 0.1844], ["C", 0.1667, 0.8333, 0.1844], ["C", 0.0, 0.0, 0.1844], ["C", 0.1667, 0.3333, 0.1844], ["C", 0.3333, 0.6667, 0.1844], ["C", 0.3333, 0.1667, 0.1844], ["C", 0.5, 0.5, 0.1844], ["C", 0.6667, 0.8333, 0.1844], ["C", 0.5, 1.0, 0.1844], ["C", 0.6667, 0.3333, 0.1844], ["C", 0.8333, 0.6667, 0.1844], ["C", 0.8333, 0.1667, 0.1844], ["Si", 1.0, 0.5, 0.227], ["Si", 0.1667, 0.8333, 0.227], ["Si", 0.0, 0.0, 0.227], ["Si", 0.1667, 0.3333, 0.227], ["Si", 0.3333, 0.6667, 0.227], ["Si", 0.3333, 0.1667, 0.227], ["Si", 0.5, 0.5, 0.227], ["Si", 0.6667, 0.8333, 0.227], ["Si", 0.5, 1.0, 0.227], ["Si", 0.6667, 0.3333, 0.227], ["Si", 0.8333, 0.6667, 0.227], ["Si", 0.8333, 0.1667, 0.227], ["C", 0.1667, 0.6667, 0.2413], ["C", 0.3333, 0.0, 0.2413], ["C", 0.1667, 0.1667, 0.2413], ["C", 0.3333, 0.5, 0.2413], ["C", 0.5, 0.8333, 0.2413], ["C", 0.5, 0.3333, 0.2413], ["C", 0.6667, 0.6667, 0.2413], ["C", 0.8333, 0.0, 0.2413], ["C", 0.6667, 0.1667, 0.2413], ["C", 0.8333, 0.5, 0.2413], ["C", 0.0, 0.8333, 0.2413], ["C", 0.0, 0.3333, 0.2413], ["H", 0.1667, 0.6667, 0.2654], ["H", 0.3333, 0.0, 0.2654], ["H", 0.1667, 0.1667, 0.2654], ["H", 0.3333, 0.5, 0.2654], ["H", 0.5, 0.8333, 0.2654], ["H", 0.5, 0.3333, 0.2654], ["H", 0.6667, 0.6667, 0.2654], ["H", 0.8333, 0.0, 0.2654], ["H", 0.6667, 0.1667, 0.2654], ["H", 0.8333, 0.5, 0.2654], ["H", 0.0, 0.8333, 0.2654], ["H", 0.0, 0.3333, 0.2654], ["O", 0.7821, 0.8011, 0.7901], ["O", 0.3353, 0.6667, 0.9626], ["O", 0.9998, 0.1617, 0.6997], ["Zr", 0.2154, 0.2646, 0.6904], ["O", 0.1809, 0.9826, 0.913], ["O", 0.8395, 0.6753, 0.6574], ["O", 0.616, 0.234, 0.7769], ["O", 0.1693, 0.8268, 0.9638], ["O", 0.4928, 0.1935, 0.7113], ["O", 0.774, 0.54, 0.8792], ["O", 0.3272, 0.8225, 0.9107], ["Zr", 0.2165, 0.6278, 0.8123], ["O", 0.3721, 0.0435, 0.8289], ["O", 0.0449, 0.8572, 0.7596], ["Zr", 0.8054, 0.0159, 0.8132], ["O", 0.7695, 0.5106, 0.7735], ["Nb", 0.6272, 0.3749, 0.7456], ["Zr", 0.9351, 0.2599, 0.7338], ["O", 0.3249, 0.1725, 0.6571], ["O", 0.3886, 0.4762, 0.7029], ["O", 0.9428, 0.3742, 0.8494], ["O", 0.5991, 0.7955, 0.7083], ["Zr", 0.3275, 0.6828, 0.8763], ["O", 0.701, 0.8551, 0.8415], ["Zr", 0.8434, 0.4651, 0.6882], ["Zr", 0.1859, 0.6363, 0.69], ["O", 0.6921, 0.518, 0.7101], ["O", 0.6036, 0.5549, 0.9142], ["O", 0.7532, 0.0622, 0.7239], ["Zr", 0.6804, 0.4116, 0.9205], ["O", 0.0234, 0.5132, 0.9626], ["O", 0.2232, 0.1915, 0.8617], ["Zr", 0.5497, 0.6934, 0.8084], ["O", 0.7778, 0.3313, 0.724], ["O", 0.0089, 0.2294, 0.9035], ["Zr", 0.8073, 0.3509, 0.8043], ["O", 0.2612, 0.6342, 0.7332], ["O", 0.8715, 0.3954, 0.9087], ["Zr", 0.0965, 0.2879, 0.862], ["O", 0.6258, 0.9301, 0.7823], ["Nb", 0.992, 0.3304, 0.9354], ["O", 0.5127, 0.7106, 0.8941], ["Zr", 0.3748, 0.0586, 0.9311], ["O", 0.5875, 0.5767, 0.8355], ["O", 0.1386, 0.6722, 0.8547], ["O", 0.7025, 0.1391, 0.8198], ["Zr", 0.1285, 0.0811, 0.7557], ["O", 0.1844, 0.0529, 0.7071], ["O", 0.4623, 0.3772, 0.7532], ["O", 0.3223, 0.6671, 0.6558], ["O", 0.3382, 0.1638, 0.9634], ["O", 0.8137, 0.1458, 0.6539], ["Nb", 0.1706, 0.6875, 0.9347], ["O", 0.8519, 0.6828, 0.9607], ["O", 0.3217, 0.5365, 0.7932], ["Zr", 0.3504, 0.509, 0.7476], ["O", 0.4154, 0.7561, 0.8351], ["O", 0.5126, 0.5089, 0.652], ["O", 0.9404, 0.3347, 0.7777], ["O", 0.9836, 0.9873, 0.6551], ["Zr", 0.5111, 0.6544, 0.9394], ["Nb", 0.2082, 0.065, 0.8313], ["Zr", 0.683, 0.6837, 0.875], ["O", 0.1419, 0.3402, 0.962], ["O", 0.0102, 0.5281, 0.6544], ["O", 0.8742, 0.55, 0.828], ["O", 0.3371, 0.0173, 0.7633], ["O", 0.9948, 0.1492, 0.8301], ["O", 0.0297, 0.4315, 0.7042], ["Zr", 0.7176, 0.8698, 0.7476], ["O", 0.345, 0.8058, 0.7855], ["Nb", 0.3759, 0.0521, 0.6866], ["Nb", 0.9447, 0.5321, 0.8701], ["O", 0.8564, 0.8567, 0.7101], ["O", 0.4842, 0.0028, 0.9621], ["Zr", 0.6039, 0.6293, 0.6873], ["O", 0.4804, 0.4928, 0.9653], ["O", 0.0746, 0.6527, 0.7847], ["O", 0.6755, 0.8201, 0.654], ["O", 0.1767, 0.2938, 0.7396], ["Zr", 0.4904, 0.0261, 0.7944], ["Zr", 0.2152, 0.808, 0.7524], ["O", 0.1754, 0.5333, 0.9112], ["O", 0.2386, 0.4918, 0.852], ["Zr", 0.0091, 0.8468, 0.6858], ["O", 0.8496, 0.1973, 0.9619], ["O", 0.6748, 0.3531, 0.963], ["O", 0.6971, 0.3529, 0.6554], ["O", 0.1749, 0.3382, 0.6538], ["O", 0.9954, 0.9945, 0.9622], ["O", 0.5238, 0.2253, 0.9075], ["O", 0.4868, 0.0231, 0.6559], ["O", 0.0437, 0.8811, 0.8258], ["O", 0.2193, 0.1586, 0.7954], ["Zr", 0.7986, 0.9983, 0.6836], ["Zr", 0.984, 0.8583, 0.9296], ["O", 0.9308, 0.0567, 0.7647], ["O", 0.5535, 0.6623, 0.7604], ["O", 0.8558, 0.8374, 0.896], ["O", 0.0175, 0.6762, 0.7051], ["O", 0.0249, 0.6791, 0.9101], ["Zr", 0.9173, 0.7136, 0.7953], ["O", 0.1694, 0.8532, 0.6553], ["O", 0.2997, 0.8696, 0.7072], ["O", 0.6556, 0.8186, 0.9625]]}, "structure_after_r2scan": {"lattice_angstrom": [[9.228, 5.328, 0.0], [-9.228, 5.328, 0.0], [0.0, 0.0, 44.359]], "sites_fractional": [["Si", 0.001, 0.5028, 0.6176], ["Si", 0.1669, 0.8352, 0.6178], ["Si", 0.9956, 0.9961, 0.6178], ["Si", 0.1659, 0.333, 0.6175], ["Si", 0.3312, 0.665, 0.6187], ["Si", 0.3313, 0.1669, 0.6187], ["Si", 0.4993, 0.4984, 0.6156], ["Si", 0.6659, 0.8281, 0.6172], ["Si", 0.4983, 0.0021, 0.6184], ["Si", 0.6704, 0.3344, 0.6187], ["Si", 0.8315, 0.6646, 0.6186], ["Si", 0.8295, 0.1626, 0.618], ["C", 0.1676, 0.6687, 0.6038], ["C", 0.3324, 0.0014, 0.604], ["C", 0.1643, 0.1645, 0.6044], ["C", 0.3319, 0.4998, 0.6033], ["C", 0.4993, 0.8336, 0.6052], ["C", 0.4998, 0.3302, 0.6042], ["C", 0.6672, 0.6646, 0.6027], ["C", 0.8315, 0.9977, 0.6034], ["C", 0.6654, 0.1661, 0.604], ["C", 0.8337, 0.501, 0.6038], ["C", 0.9983, 0.8313, 0.6041], ["C", 0.998, 0.3326, 0.6046], ["Si", 0.1668, 0.6671, 0.5612], ["Si", 0.3332, 0.0005, 0.5612], ["Si", 0.1662, 0.166, 0.5613], ["Si", 0.3327, 0.5002, 0.561], ["Si", 0.4997, 0.8335, 0.5616], ["Si", 0.4999, 0.332, 0.5613], ["Si", 0.6674, 0.6665, 0.5607], ["Si", 0.833, 0.9995, 0.561], ["Si", 0.6662, 0.1665, 0.5613], ["Si", 0.8333, 0.5004, 0.5612], ["Si", 0.9993, 0.8324, 0.5613], ["Si", 0.9994, 0.333, 0.5615], ["C", 0.1667, 0.5, 0.547], ["C", 0.3333, 0.8333, 0.547], ["C", 0.1667, 1.0, 0.547], ["C", 0.3333, 0.3333, 0.547], ["C", 0.5, 0.6667, 0.547], ["C", 0.5, 0.1667, 0.547], ["C", 0.6667, 0.5, 0.547], ["C", 0.8333, 0.8333, 0.547], ["C", 0.6667, 1.0, 0.547], ["C", 0.8333, 0.3333, 0.547], ["C", 0.0, 0.6667, 0.547], ["C", 0.0, 0.1667, 0.547], ["Si", 0.1667, 0.5, 0.5043], ["Si", 0.3333, 0.8333, 0.5043], ["Si", 0.1667, 1.0, 0.5043], ["Si", 0.3333, 0.3333, 0.5043], ["Si", 0.5, 0.6667, 0.5043], ["Si", 0.5, 0.1667, 0.5043], ["Si", 0.6667, 0.5, 0.5043], ["Si", 0.8333, 0.8333, 0.5043], ["Si", 0.6667, 1.0, 0.5043], ["Si", 0.8333, 0.3333, 0.5043], ["Si", 0.0, 0.6667, 0.5043], ["Si", 0.0, 0.1667, 0.5043], ["C", 0.1667, 0.6667, 0.49], ["C", 0.3333, 0.0, 0.49], ["C", 0.1667, 0.1667, 0.49], ["C", 0.3333, 0.5, 0.49], ["C", 0.5, 0.8333, 0.49], ["C", 0.5, 0.3333, 0.49], ["C", 0.6667, 0.6667, 0.49], ["C", 0.8333, 0.0, 0.49], ["C", 0.6667, 0.1667, 0.49], ["C", 0.8333, 0.5, 0.49], ["C", 0.0, 0.8333, 0.49], ["C", 0.0, 0.3333, 0.49], ["Si", 0.1667, 0.6667, 0.4475], ["Si", 0.3333, 0.0, 0.4475], ["Si", 0.1667, 0.1667, 0.4475], ["Si", 0.3333, 0.5, 0.4475], ["Si", 0.5, 0.8333, 0.4475], ["Si", 0.5, 0.3333, 0.4475], ["Si", 0.6667, 0.6667, 0.4475], ["Si", 0.8333, 0.0, 0.4475], ["Si", 0.6667, 0.1667, 0.4475], ["Si", 0.8333, 0.5, 0.4475], ["Si", 0.0, 0.8333, 0.4475], ["Si", 0.0, 0.3333, 0.4475], ["C", 1.0, 0.5, 0.4334], ["C", 0.1667, 0.8333, 0.4334], ["C", 0.0, 0.0, 0.4334], ["C", 0.1667, 0.3333, 0.4334], ["C", 0.3333, 0.6667, 0.4334], ["C", 0.3333, 0.1667, 0.4334], ["C", 0.5, 0.5, 0.4334], ["C", 0.6667, 0.8333, 0.4334], ["C", 0.5, 1.0, 0.4334], ["C", 0.6667, 0.3333, 0.4334], ["C", 0.8333, 0.6667, 0.4334], ["C", 0.8333, 0.1667, 0.4334], ["Si", 1.0, 0.5, 0.3907], ["Si", 0.1667, 0.8333, 0.3907], ["Si", 0.0, 0.0, 0.3907], ["Si", 0.1667, 0.3333, 0.3907], ["Si", 0.3333, 0.6667, 0.3907], ["Si", 0.3333, 0.1667, 0.3907], ["Si", 0.5, 0.5, 0.3907], ["Si", 0.6667, 0.8333, 0.3907], ["Si", 0.5, 1.0, 0.3907], ["Si", 0.6667, 0.3333, 0.3907], ["Si", 0.8333, 0.6667, 0.3907], ["Si", 0.8333, 0.1667, 0.3907], ["C", 0.1667, 0.6667, 0.3765], ["C", 0.3333, 0.0, 0.3765], ["C", 0.1667, 0.1667, 0.3765], ["C", 0.3333, 0.5, 0.3765], ["C", 0.5, 0.8333, 0.3765], ["C", 0.5, 0.3333, 0.3765], ["C", 0.6667, 0.6667, 0.3765], ["C", 0.8333, 0.0, 0.3765], ["C", 0.6667, 0.1667, 0.3765], ["C", 0.8333, 0.5, 0.3765], ["C", 0.0, 0.8333, 0.3765], ["C", 0.0, 0.3333, 0.3765], ["H", 0.1667, 0.6667, 0.3524], ["H", 0.3333, 0.0, 0.3524], ["H", 0.1667, 0.1667, 0.3524], ["H", 0.3333, 0.5, 0.3524], ["H", 0.5, 0.8333, 0.3524], ["H", 0.5, 0.3333, 0.3524], ["H", 0.6667, 0.6667, 0.3524], ["H", 0.8333, 0.0, 0.3524], ["H", 0.6667, 0.1667, 0.3524], ["H", 0.8333, 0.5, 0.3524], ["H", 0.0, 0.8333, 0.3524], ["H", 0.0, 0.3333, 0.3524], ["Si", 0.003, 0.5015, 0.0004], ["Si", 0.1676, 0.834, 0.0017], ["Si", 0.0011, 1.0, 0.9987], ["Si", 0.1653, 0.3341, 0.9998], ["Si", 0.3355, 0.6671, 0.0005], ["Si", 0.3346, 0.1669, 0.9998], ["Si", 0.4981, 0.497, 0.0019], ["Si", 0.6671, 0.8321, 0.9998], ["Si", 0.4981, 0.0001, 0.9986], ["Si", 0.6685, 0.3364, 0.9997], ["Si", 0.837, 0.6685, 0.9978], ["Si", 0.8341, 0.1698, 0.9995], ["C", 0.1688, 0.6673, 0.0144], ["C", 0.3335, 0.0002, 0.0145], ["C", 0.1671, 0.168, 0.0131], ["C", 0.3315, 0.4993, 0.0146], ["C", 0.5014, 0.8347, 0.0136], ["C", 0.5009, 0.3323, 0.0146], ["C", 0.6688, 0.6661, 0.0137], ["C", 0.8339, 0.0015, 0.0126], ["C", 0.6666, 0.1671, 0.0129], ["C", 0.8365, 0.5023, 0.0134], ["C", 0.0007, 0.8343, 0.014], ["C", 0.9999, 0.3341, 0.0144], ["Si", 0.167, 0.6666, 0.057], ["Si", 0.3334, 0.0001, 0.0567], ["Si", 0.1667, 0.1668, 0.0562], ["Si", 0.3325, 0.4996, 0.0569], ["Si", 0.5002, 0.8337, 0.0564], ["Si", 0.5001, 0.3328, 0.0568], ["Si", 0.6676, 0.6666, 0.0564], ["Si", 0.8333, 0.0003, 0.0561], ["Si", 0.6665, 0.1665, 0.0561], ["Si", 0.8339, 0.5007, 0.0563], ["Si", 0.9998, 0.8334, 0.0565], ["Si", 0.9997, 0.3333, 0.0568], ["C", 0.1667, 0.5, 0.0708], ["C", 0.3333, 0.8333, 0.0708], ["C", 0.1667, 1.0, 0.0708], ["C", 0.3333, 0.3333, 0.0708], ["C", 0.5, 0.6667, 0.0708], ["C", 0.5, 0.1667, 0.0708], ["C", 0.6667, 0.5, 0.0708], ["C", 0.8333, 0.8333, 0.0708], ["C", 0.6667, 1.0, 0.0708], ["C", 0.8333, 0.3333, 0.0708], ["C", 0.0, 0.6667, 0.0708], ["C", 0.0, 0.1667, 0.0708], ["Si", 0.1667, 0.5, 0.1135], ["Si", 0.3333, 0.8333, 0.1135], ["Si", 0.1667, 1.0, 0.1135], ["Si", 0.3333, 0.3333, 0.1135], ["Si", 0.5, 0.6667, 0.1135], ["Si", 0.5, 0.1667, 0.1135], ["Si", 0.6667, 0.5, 0.1135], ["Si", 0.8333, 0.8333, 0.1135], ["Si", 0.6667, 1.0, 0.1135], ["Si", 0.8333, 0.3333, 0.1135], ["Si", 0.0, 0.6667, 0.1135], ["Si", 0.0, 0.1667, 0.1135], ["C", 0.1667, 0.6667, 0.1277], ["C", 0.3333, 0.0, 0.1277], ["C", 0.1667, 0.1667, 0.1277], ["C", 0.3333, 0.5, 0.1277], ["C", 0.5, 0.8333, 0.1277], ["C", 0.5, 0.3333, 0.1277], ["C", 0.6667, 0.6667, 0.1277], ["C", 0.8333, 0.0, 0.1277], ["C", 0.6667, 0.1667, 0.1277], ["C", 0.8333, 0.5, 0.1277], ["C", 0.0, 0.8333, 0.1277], ["C", 0.0, 0.3333, 0.1277], ["Si", 0.1667, 0.6667, 0.1703], ["Si", 0.3333, 0.0, 0.1703], ["Si", 0.1667, 0.1667, 0.1703], ["Si", 0.3333, 0.5, 0.1703], ["Si", 0.5, 0.8333, 0.1703], ["Si", 0.5, 0.3333, 0.1703], ["Si", 0.6667, 0.6667, 0.1703], ["Si", 0.8333, 0.0, 0.1703], ["Si", 0.6667, 0.1667, 0.1703], ["Si", 0.8333, 0.5, 0.1703], ["Si", 0.0, 0.8333, 0.1703], ["Si", 0.0, 0.3333, 0.1703], ["C", 1.0, 0.5, 0.1844], ["C", 0.1667, 0.8333, 0.1844], ["C", 0.0, 0.0, 0.1844], ["C", 0.1667, 0.3333, 0.1844], ["C", 0.3333, 0.6667, 0.1844], ["C", 0.3333, 0.1667, 0.1844], ["C", 0.5, 0.5, 0.1844], ["C", 0.6667, 0.8333, 0.1844], ["C", 0.5, 1.0, 0.1844], ["C", 0.6667, 0.3333, 0.1844], ["C", 0.8333, 0.6667, 0.1844], ["C", 0.8333, 0.1667, 0.1844], ["Si", 1.0, 0.5, 0.227], ["Si", 0.1667, 0.8333, 0.227], ["Si", 0.0, 0.0, 0.227], ["Si", 0.1667, 0.3333, 0.227], ["Si", 0.3333, 0.6667, 0.227], ["Si", 0.3333, 0.1667, 0.227], ["Si", 0.5, 0.5, 0.227], ["Si", 0.6667, 0.8333, 0.227], ["Si", 0.5, 1.0, 0.227], ["Si", 0.6667, 0.3333, 0.227], ["Si", 0.8333, 0.6667, 0.227], ["Si", 0.8333, 0.1667, 0.227], ["C", 0.1667, 0.6667, 0.2413], ["C", 0.3333, 0.0, 0.2413], ["C", 0.1667, 0.1667, 0.2413], ["C", 0.3333, 0.5, 0.2413], ["C", 0.5, 0.8333, 0.2413], ["C", 0.5, 0.3333, 0.2413], ["C", 0.6667, 0.6667, 0.2413], ["C", 0.8333, 0.0, 0.2413], ["C", 0.6667, 0.1667, 0.2413], ["C", 0.8333, 0.5, 0.2413], ["C", 0.0, 0.8333, 0.2413], ["C", 0.0, 0.3333, 0.2413], ["H", 0.1667, 0.6667, 0.2654], ["H", 0.3333, 0.0, 0.2654], ["H", 0.1667, 0.1667, 0.2654], ["H", 0.3333, 0.5, 0.2654], ["H", 0.5, 0.8333, 0.2654], ["H", 0.5, 0.3333, 0.2654], ["H", 0.6667, 0.6667, 0.2654], ["H", 0.8333, 0.0, 0.2654], ["H", 0.6667, 0.1667, 0.2654], ["H", 0.8333, 0.5, 0.2654], ["H", 0.0, 0.8333, 0.2654], ["H", 0.0, 0.3333, 0.2654], ["O", 0.7827, 0.7855, 0.7892], ["O", 0.3378, 0.6649, 0.9627], ["O", 0.9997, 0.1462, 0.701], ["Zr", 0.2164, 0.2532, 0.6895], ["O", 0.1835, 0.9739, 0.9136], ["O", 0.8326, 0.6666, 0.657], ["O", 0.6158, 0.2185, 0.7777], ["O", 0.1676, 0.8212, 0.9638], ["O", 0.4871, 0.1776, 0.7111], ["O", 0.7803, 0.5351, 0.879], ["O", 0.3298, 0.8141, 0.9104], ["Zr", 0.213, 0.6057, 0.8128], ["O", 0.3617, 0.0206, 0.8276], ["O", 0.0515, 0.843, 0.7598], ["Zr", 0.8067, 0.9995, 0.8123], ["O", 0.7689, 0.4941, 0.7729], ["Nb", 0.6235, 0.3552, 0.746], ["Zr", 0.9287, 0.2454, 0.7336], ["O", 0.3219, 0.1632, 0.6571], ["O", 0.3893, 0.4593, 0.7033], ["O", 0.9442, 0.3595, 0.8488], ["O", 0.5954, 0.7729, 0.7084], ["Zr", 0.3278, 0.6708, 0.877], ["O", 0.7017, 0.8404, 0.8411], ["Zr", 0.8398, 0.4478, 0.688], ["Zr", 0.1819, 0.6211, 0.6893], ["O", 0.6893, 0.4998, 0.7101], ["O", 0.6097, 0.5521, 0.9144], ["O", 0.7473, 0.0446, 0.723], ["Zr", 0.6865, 0.4104, 0.9211], ["O", 0.0243, 0.5075, 0.9626], ["O", 0.2268, 0.1763, 0.8598], ["Zr", 0.5485, 0.6772, 0.8085], ["O", 0.773, 0.3121, 0.7238], ["O", 0.0168, 0.2238, 0.9039], ["Zr", 0.8071, 0.3339, 0.8046], ["O", 0.2579, 0.6165, 0.7328], ["O", 0.875, 0.3867, 0.9083], ["Zr", 0.0988, 0.2695, 0.8618], ["O", 0.6224, 0.9095, 0.7825], ["Nb", 0.9987, 0.3252, 0.9358], ["O", 0.5142, 0.7012, 0.8938], ["Zr", 0.3793, 0.0581, 0.9315], ["O", 0.5895, 0.5627, 0.8355], ["O", 0.1369, 0.6558, 0.8553], ["O", 0.7056, 0.1213, 0.8197], ["Zr", 0.1093, 0.0599, 0.753], ["O", 0.1807, 0.0362, 0.7063], ["O", 0.4631, 0.3641, 0.754], ["O", 0.3196, 0.6588, 0.6555], ["O", 0.3388, 0.1612, 0.9633], ["O", 0.8148, 0.1406, 0.6546], ["Nb", 0.1737, 0.6833, 0.9351], ["O", 0.8518, 0.6782, 0.961], ["O", 0.3166, 0.5136, 0.7936], ["Zr", 0.3473, 0.4907, 0.7479], ["O", 0.4127, 0.7359, 0.8356], ["O", 0.5065, 0.4987, 0.6517], ["O", 0.9397, 0.3184, 0.7775], ["O", 0.981, 0.9793, 0.6552], ["Zr", 0.5146, 0.6519, 0.9397], ["Nb", 0.1998, 0.0443, 0.8294], ["Zr", 0.6865, 0.6764, 0.8749], ["O", 0.1456, 0.3361, 0.9624], ["O", 0.0077, 0.5191, 0.6544], ["O", 0.872, 0.5319, 0.8278], ["O", 0.3556, 0.9956, 0.7617], ["O", 0.9973, 0.1275, 0.8298], ["O", 0.0245, 0.4153, 0.7038], ["Zr", 0.7105, 0.8503, 0.7471], ["O", 0.3427, 0.782, 0.7865], ["Nb", 0.3706, 0.036, 0.6863], ["Nb", 0.9446, 0.5175, 0.8702], ["O", 0.8588, 0.8475, 0.7109], ["O", 0.4841, 0.9987, 0.9622], ["Zr", 0.6053, 0.6132, 0.6866], ["O", 0.4825, 0.4915, 0.9654], ["O", 0.074, 0.6347, 0.7851], ["O", 0.6731, 0.8136, 0.654], ["O", 0.1766, 0.2791, 0.7395], ["Zr", 0.4899, 0.0046, 0.7947], ["Zr", 0.2192, 0.7894, 0.7526], ["O", 0.1773, 0.5255, 0.9124], ["O", 0.2373, 0.475, 0.8534], ["Zr", 0.0048, 0.8321, 0.685], ["O", 0.8519, 0.1944, 0.9618], ["O", 0.6753, 0.3494, 0.9632], ["O", 0.6936, 0.3446, 0.6552], ["O", 0.1726, 0.3315, 0.6543], ["O", 0.9975, 0.9902, 0.9622], ["O", 0.5293, 0.2261, 0.9079], ["O", 0.4848, 0.014, 0.6557], ["O", 0.0361, 0.8583, 0.8266], ["O", 0.2097, 0.1269, 0.7921], ["Zr", 0.7994, 0.9886, 0.683], ["Zr", 0.9859, 0.8519, 0.9303], ["O", 0.9203, 0.0415, 0.7646], ["O", 0.5493, 0.6451, 0.7611], ["O", 0.8572, 0.8294, 0.8964], ["O", 0.012, 0.6605, 0.7039], ["O", 0.026, 0.6713, 0.9107], ["Zr", 0.9166, 0.6956, 0.7948], ["O", 0.1687, 0.8483, 0.6552], ["O", 0.2956, 0.8524, 0.7064], ["O", 0.6564, 0.8162, 0.9626]]}, "definitions": "The barrier for holes is the channel's valence edge less the insulator's, and that for electrons is the insulator's conduction edge less the channel's. By our own rule, the glass's valence edge passes over one filled level for every 20 anions, which in oxides usually puts it 0.2 to 0.7 eV under the highest, and with nitrogen can put it further. Its conduction edge passes over up to as many empty levels that are spread over fewer than ten atoms.", "run_times": ["r²SCAN and HSE06 on the channel's crystal (8 atoms): 8 s on 16 vCPUs (Intel Xeon).", "melt, quench and vibrations of the glass with PET-MAD, 6 runs (93 atoms): 754 to 887 s each on 4 vCPUs (Intel Xeon).", "r²SCAN relaxation of the glass in the DFT code, 6 runs (93 atoms): 118 to 529 s each on 16 vCPUs (AMD EPYC, Intel Xeon).", "levels of the glass in the DFT code, once with HSE06 and twice with dielectric-dependent PBE0, 6 runs (93 atoms): 171 to 803 s each on 16 vCPUs (AMD EPYC, Intel Xeon).", "melt and quench of the insulator on the channel with PET-MAD, 10 runs (273 atoms): 544 to 1,616 s each on 16 vCPUs (AMD EPYC, Intel Xeon).", "r²SCAN relaxation of the stack in the DFT code, 10 runs (369 atoms): 188 to 646 s each on 16 vCPUs (AMD EPYC, Intel Xeon)."]}